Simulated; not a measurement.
{"material": "Fd-3m HfW₂(111) on Fd-3m SrPd₂(111)", "family": "joints between two conductors", "design": {"substrate": "SrPd2", "film": "HfW2", "fit": 1}, "method": "One abrupt interface between two stoichiometric slabs in vacuum, at 0 K, with the film strained to the substrate. Indices are on the axes of each space group's standard setting. Each crystal was relaxed beforehand in r²SCAN+rVV10 in VASP. The learned potential PET-MAD ranked its faces and endings, and with D3 chose the arrangement, and but for magnetic metals and some other magnets set the film's thinning and inner displacements and each slab's far face, which DFT holds as they are. r²SCAN+rVV10 in our DFT code (PAW, 480 eV, dipole correction) relaxed up to 6 Å on each side of the interface, and the same atoms of each slab alone, for up to three pairs of endings. The values are those of the pair with the highest work of separation less the cost of its two cuts, which is the potential's less what the bare slabs gain in DFT.", "check_against_measurements": {"summary": "The works were compared with published values for 30 pairs. The 6 pairs of solid elements, whose values rest on estimated surface energies, were 0.27 J/m² off (root mean square), but the 24 of a metal on a carbide, nitride or boride, mostly measured as liquid drops and then raised by 28% (the median by which the solid metals' calculated surface energies exceed their liquids' measured surface tensions), were 1.3 J/m² too high on average, and their differences hardly beat predicting none (1.15 against 1.26 J/m²). The work functions of 41 faces, nearly all of elements, were 0.31 eV off, and 0.11 eV too low on average. Works between other compounds, and the distance, are unchecked. About a fifth of the library was added after this comparison: most of its magnets, ordered alloys and semimetals, every crystal of over 24 atoms, and those with Pr, Nd or a noble gas.", "properties": {"work of separation": {"bar": "missed, with an error in a change of 1.18 J/m², against a bar of 0.45 and 1.44 for predicting no change", "least_change_taken_as_resolved": "1.45 J/m²"}, "contact potential": {"bar": "missed, with an error in a change of 0.41 eV, against a bar of 0.30 and 0.82 for predicting no change", "least_change_taken_as_resolved": "0.45 eV"}}}, "warnings": ["Nothing tests how far the two crystals would react in time, or whether this interface could be grown. Other faces, endings or oxygen contents can give very different values."], "substrate": {"formula": "SrPd2", "space_group": "Fd-3m", "lattice_lengths_A": [7.834, 7.834, 7.834], "face": "(111)", "cells_in_the_ending": 1, "outer_planes_before_relaxing": "Pd, Sr at 0.6 Å, Pd₃ at 2.3 Å", "on_the_relaxed_bare_face": "each element's outermost atom lies at a depth of 0.0 Å for Pd and 0.3 Å for Sr", "bare_work_function_eV": 2.9}, "film": {"formula": "HfW2", "space_group": "Fd-3m", "lattice_lengths_A": [7.558, 7.558, 7.558], "face": "(111)", "cells_in_the_ending": 1, "outer_planes_before_relaxing": "Hf, W₃ at 1.6 Å", "on_the_relaxed_bare_face": "each element's outermost atom lies at a depth of 0.0 Å for Hf and 1.3 Å for W", "note": "The lattice lengths are the unstrained crystal's, and the bare levels the strained film's.", "bare_work_function_eV": 3.16}, "fit": "1 cell of HfW₂(111) on 1 of SrPd₂(111), with [1-10] along [10-1], in 26.6 Å² and 36 atoms; the film is strained by +3.6% and +3.6% in the plane and −2.3% along its normal", "values": {"work_of_separation_J_per_m2": 3.79, "shortest_distance_across_A": 2.72, "contact_potential_eV": 0.26}, "standard_errors": {"work_of_separation_J_per_m2": 0.13, "contact_potential_eV": 0.89, "shortest_distance_across_A": 0.02}, "definitions": {"work_of_separation_J_per_m2": "The energy to part the interface into two relaxed slabs, with the film still strained.", "shortest_distance_across_A": "The shortest distance between an atom of the substrate and one of the film.", "contact_potential_eV": "The film's work function less the substrate's, on the bare faces that join.", "standard_errors": "Rough allowances for tied endings, a field in a slab, charge in r²SCAN's bands or a semimetal's gap on the k-mesh. They aren't statistical, and leave out the method's own error."}, "search": ["the learned potential PET-MAD, with D3's dispersion, relaxed 96 placings of 6 pairs of endings, and has a work of separation of 4.00 J/m² for this one", "SrPd₂ ends, before relaxing and in one cell of its face, in Pd, Sr at 0.6 Å, Pd₃ at 2.3 Å", "HfW₂ ends, before relaxing and in one cell of its face, in Hf, W₃ at 1.6 Å"], "other_endings": ["in the same DFT with HfW₂ ending in W₃, Hf at 1.6 Å, W at 2.2 Å, Hf at 2.7 Å, which ranks 0.04 J/m² behind: contact potential +2.03 eV and work of separation 3.52 J/m², with a bare work function of 4.93 eV for HfW₂ and W–Pd nearest across (its joined cell's furthest atom, of Sr, moved 0.18 Å)", "in the same DFT with HfW₂ ending in Hf, W at 0.5 Å, Hf at 1.1 Å, W₃ at 2.7 Å, which ranks 0.83 J/m² behind: contact potential +0.75 eV and work of separation 2.75 J/m², with a bare work function of 3.65 eV for HfW₂ and W–Pd nearest across (its joined cell's furthest atom, of Hf, moved 0.27 Å)", "another pair of endings ties with the first, in this ranking or in the potential's alone, so its values could have come first"], "bonding": "shortest distance across 2.72 Å (W–Pd, the film's atom first); contacts within 1.17 times their covalent radii and 0.7 Å of both atoms' shortest: W–Pd 11.3 per nm² at 2.72 Å, Hf–Pd 22.6 per nm² at 3.17–3.26 Å, W–Sr 11.3 per nm² at 3.30 Å, Hf–Sr 11.3 per nm² at 3.46–3.47 Å", "structure": {"cell_A": [[5.539, 0.0, 0.0], [-2.77, 4.797, 0.0], [0.0, 0.0, 40.32]], "symbols": "Sr Pd Pd Pd Sr Pd Sr Pd Pd Pd Sr Pd Sr Pd Pd Pd Sr Pd W Hf W W W Hf W Hf W W W Hf W Hf W W W Hf", "substrate_atoms": 18, "positions_from_the_learned_potential_A": [[0.0, 3.2, 7.45], [4.16, 0.8, 9.06], [1.37, 0.79, 9.06], [2.77, 3.21, 9.06], [-0.0, 3.2, 10.79], [2.77, 1.6, 11.3], [2.77, 4.8, 11.87], [1.38, 2.4, 13.56], [-1.38, 2.4, 13.56], [2.77, 0.0, 13.56], [2.77, 4.79, 15.24], [0.0, 3.19, 15.81], [2.77, 1.59, 16.29], [-1.36, 3.98, 18.09], [1.37, 3.98, 18.1], [0.01, 1.62, 18.1], [2.78, 1.59, 19.51], [-2.76, 4.79, 20.27], [2.78, 1.59, 32.87], [-2.75, 4.79, 32.35], [-1.36, 2.39, 30.96], [0.02, 4.77, 30.96], [1.39, 2.39, 30.96], [-2.76, 4.78, 29.32], [0.01, 3.18, 28.8], [2.78, 1.58, 28.28], [1.4, 3.98, 26.67], [0.01, 1.58, 26.67], [-1.37, 3.98, 26.67], [2.78, 1.59, 25.07], [-2.76, 4.79, 24.54], [0.01, 3.19, 23.99], [1.44, 0.81, 22.43], [2.78, 3.14, 22.43], [4.12, 0.81, 22.44], [0.02, 3.19, 20.85]], "relaxed_positions_A": [[0.0, 3.2, 7.45], [4.16, 0.8, 9.06], [1.37, 0.79, 9.06], [2.77, 3.21, 9.06], [-0.0, 3.2, 10.79], [2.77, 1.6, 11.3], [2.77, 4.8, 11.87], [1.38, 2.4, 13.56], [-1.38, 2.4, 13.56], [2.77, 0.0, 13.56], [2.78, 4.79, 15.25], [0.0, 3.19, 15.81], [2.77, 1.59, 16.31], [-1.35, 3.98, 18.1], [1.37, 3.98, 18.1], [0.01, 1.62, 18.1], [2.78, 1.59, 19.52], [-2.76, 4.79, 20.28], [2.78, 1.6, 32.85], [-2.75, 4.8, 32.33], [-1.37, 2.4, 30.94], [0.01, 4.78, 30.94], [1.39, 2.4, 30.94], [-2.76, 4.79, 29.3], [0.01, 3.19, 28.78], [2.78, 1.59, 28.26], [1.39, 3.99, 26.65], [0.01, 1.59, 26.65], [-1.38, 3.99, 26.65], [2.78, 1.59, 25.07], [-2.76, 4.79, 24.51], [0.01, 3.19, 23.99], [1.44, 0.82, 22.44], [2.78, 3.13, 22.44], [4.11, 0.82, 22.44], [0.01, 3.19, 20.85]], "largest_force_eV_per_A": 0.047}, "run_times": ["structure search with the learned potential PET-MAD and D3 (36 atoms): 165 s on 16 vCPUs (AMD EPYC).", "r²SCAN+rVV10 relaxation of a slab in our DFT code, 4 runs (18 to 36 atoms): 40 to 73 s each on 16 vCPUs (AMD EPYC, Intel Xeon).", "r²SCAN+rVV10 single point of a slab in our DFT code, 4 runs (18 to 36 atoms): 23 to 131 s each on 16 vCPUs (AMD EPYC).", "r²SCAN+rVV10 relaxation of a slab in our DFT code, 3 runs (18 to 36 atoms): 51 to 306 s each on 16 vCPUs (AMD EPYC).", "r²SCAN+rVV10 single point of a slab in our DFT code, 3 runs (18 to 36 atoms): 57 to 631 s each on 16 vCPUs (AMD EPYC)."]}